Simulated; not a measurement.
{"formula": "Ta4Co2N", "space_group": "Fd-3m", "property": "shifts of the vibrations at Γ with pressure", "method": {"name": "harmonic modes at Γ, from force constants by displacements in r²SCAN, in cells with 2% less and more volume, with the shape and atoms relaxed, in the same magnetic order", "program": "The DFT code, with our own scripts for the modes and their slopes", "known_error": "In our only test on a metal, Sb, the slope was nearly twice the measured one, while in 14 insulators without moments, half of 62 measured slopes, all under 10 cm⁻¹ per GPa, were met within 0.4."}, "notes": ["A Grüneisen parameter is −d ln ν/d ln V, and a slope is that times the frequency over the bulk modulus, both at zero pressure and 0 K.", "In our tests, two codes' Grüneisen parameters differed by up to 0.15 for lines above 170 cm⁻¹, and mostly by up to 0.4 for those from 90 to 150, and none under 90 was compared. For a line near 90 cm⁻¹ that pressure softens fast, they were −5.9 and −4.4.", "In our tests on 20 non-magnetic metals in r²SCAN, 1.5 times the k-points along each axis changed the highest line's Grüneisen parameter by 3% or less in 18, and by 10 and 14% in the other two.", "The k-points can move a metal's low modes far: in our tests a denser mesh raised one by half in one metal, and made a large imaginary one real in another.", "The values leave out spin–orbit coupling.", "The remaining notes are on the crystal's structure and ground state.", "r²SCAN can give a metal moments that are too large, or that the real one lacks, and can choose the wrong order."], "caution": "Some of these results are doubtful; see the notes after them.", "structure": {"origin_choice": 2, "cell": {"a": 11.552}, "sites": [["Ta", "16c", 0, 0, 0], ["Ta", "48f", 0.4376, 0.125, 0.125], ["Co", "32e", 0.208, 0.208, 0.208], ["N", "16d", 0.5, 0.5, 0.5]], "relaxed_in": "r²SCAN", "starting_structure": "a calculated one from the Materials Project"}, "values": {"highest_mode_slope_cm-1_per_GPa": 3.8, "highest_mode_gruneisen_parameter": 1.64, "least_gruneisen_parameter_of_modes_from_50_cm-1": 0.9, "modes": [{"frequency_cm-1": 68, "symmetry": "Eu", "allowed_in": "neither Raman nor infrared", "gruneisen_parameter": 0.9, "slope_cm-1_per_GPa": 0.2, "kinetic_energy_and_motion": "Ta 96%"}, {"frequency_cm-1": 83, "symmetry": "T1u", "allowed_in": "infrared", "gruneisen_parameter": 2.6, "slope_cm-1_per_GPa": 0.8, "kinetic_energy_and_motion": "Ta 65%, Co 35%"}, {"frequency_cm-1": 102, "symmetry": "T2u", "allowed_in": "neither Raman nor infrared", "gruneisen_parameter": 1.5, "slope_cm-1_per_GPa": 0.6, "kinetic_energy_and_motion": "Ta 96%"}, {"frequency_cm-1": 116, "symmetry": "Eg", "allowed_in": "Raman", "gruneisen_parameter": 1.6, "slope_cm-1_per_GPa": 0.7, "kinetic_energy_and_motion": "Ta 100%"}, {"frequency_cm-1": 121, "symmetry": "T2g", "allowed_in": "Raman", "gruneisen_parameter": 1.5, "slope_cm-1_per_GPa": 0.7, "kinetic_energy_and_motion": "Ta 93%"}, {"frequency_cm-1": 122, "symmetry": "T1g", "allowed_in": "neither Raman nor infrared", "gruneisen_parameter": 1.6, "slope_cm-1_per_GPa": 0.7, "kinetic_energy_and_motion": "Ta 97%"}, {"frequency_cm-1": 137, "symmetry": "T1u", "allowed_in": "infrared", "gruneisen_parameter": 1.3, "slope_cm-1_per_GPa": 0.7, "kinetic_energy_and_motion": "Ta 98%"}, {"frequency_cm-1": 138, "symmetry": "T2u", "allowed_in": "neither Raman nor infrared", "gruneisen_parameter": 1.5, "slope_cm-1_per_GPa": 0.8, "kinetic_energy_and_motion": "Ta 78%, Co 22%"}, {"frequency_cm-1": 138, "symmetry": "T1u", "allowed_in": "infrared", "gruneisen_parameter": 1.3, "slope_cm-1_per_GPa": 0.7, "kinetic_energy_and_motion": "Ta 85%"}, {"frequency_cm-1": 141, "symmetry": "T1g", "allowed_in": "neither Raman nor infrared", "gruneisen_parameter": 2.7, "slope_cm-1_per_GPa": 1.5, "kinetic_energy_and_motion": "Ta 100%"}, {"frequency_cm-1": 142, "symmetry": "Eu", "allowed_in": "neither Raman nor infrared", "gruneisen_parameter": 1.2, "slope_cm-1_per_GPa": 0.7, "kinetic_energy_and_motion": "Ta 82%, Co 18%"}, {"frequency_cm-1": 149, "symmetry": "A2u", "allowed_in": "neither Raman nor infrared", "gruneisen_parameter": 1.1, "slope_cm-1_per_GPa": 0.6, "kinetic_energy_and_motion": "Ta 84%, Co 16%"}, {"frequency_cm-1": 150, "symmetry": "T2g", "allowed_in": "Raman", "gruneisen_parameter": 1.3, "slope_cm-1_per_GPa": 0.7, "kinetic_energy_and_motion": "Ta 71%, Co 29%"}, {"frequency_cm-1": 159, "symmetry": "A1g", "allowed_in": "Raman", "gruneisen_parameter": 1.9, "slope_cm-1_per_GPa": 1.1, "kinetic_energy_and_motion": "Ta 98%"}, {"frequency_cm-1": 167, "symmetry": "A2u", "allowed_in": "neither Raman nor infrared", "gruneisen_parameter": 1.5, "slope_cm-1_per_GPa": 1.0, "kinetic_energy_and_motion": "Ta 87%"}, {"frequency_cm-1": 177, "symmetry": "T1u", "allowed_in": "infrared", "gruneisen_parameter": 2.06, "slope_cm-1_per_GPa": 1.4, "kinetic_energy_and_motion": "Ta 80%, Co 19%"}, {"frequency_cm-1": 180, "symmetry": "T2u", "allowed_in": "neither Raman nor infrared", "gruneisen_parameter": 1.35, "slope_cm-1_per_GPa": 0.9, "kinetic_energy_and_motion": "Ta 95%"}, {"frequency_cm-1": 183, "symmetry": "T2g", "allowed_in": "Raman", "gruneisen_parameter": 2.52, "slope_cm-1_per_GPa": 1.8, "kinetic_energy_and_motion": "Co 59%, Ta 41%"}, {"frequency_cm-1": 185, "symmetry": "T1u", "allowed_in": "infrared", "gruneisen_parameter": 1.98, "slope_cm-1_per_GPa": 1.4, "kinetic_energy_and_motion": "Co 62%, Ta 38%"}, {"frequency_cm-1": 199, "symmetry": "T1g", "allowed_in": "neither Raman nor infrared", "gruneisen_parameter": 2.04, "slope_cm-1_per_GPa": 1.6, "kinetic_energy_and_motion": "Co 97%"}, {"frequency_cm-1": 201, "symmetry": "T2g", "allowed_in": "Raman", "gruneisen_parameter": 2.06, "slope_cm-1_per_GPa": 1.6, "kinetic_energy_and_motion": "Ta 93%"}, {"frequency_cm-1": 207, "symmetry": "Eg", "allowed_in": "Raman", "gruneisen_parameter": 2.34, "slope_cm-1_per_GPa": 1.9, "kinetic_energy_and_motion": "Co 100%"}, {"frequency_cm-1": 222, "symmetry": "T1u", "allowed_in": "infrared", "gruneisen_parameter": 2.67, "slope_cm-1_per_GPa": 2.3, "kinetic_energy_and_motion": "Co 56%, Ta 44%"}, {"frequency_cm-1": 223, "symmetry": "T2g", "allowed_in": "Raman", "gruneisen_parameter": 1.7, "slope_cm-1_per_GPa": 1.5, "kinetic_energy_and_motion": "Co 99%"}, {"frequency_cm-1": 224, "symmetry": "T2u", "allowed_in": "neither Raman nor infrared", "gruneisen_parameter": 2.14, "slope_cm-1_per_GPa": 1.8, "kinetic_energy_and_motion": "Co 72%, Ta 28%"}, {"frequency_cm-1": 229, "symmetry": "A2u", "allowed_in": "neither Raman nor infrared", "gruneisen_parameter": 2.05, "slope_cm-1_per_GPa": 1.8, "kinetic_energy_and_motion": "Co 71%, Ta 29%"}, {"frequency_cm-1": 234, "symmetry": "A1g", "allowed_in": "Raman", "gruneisen_parameter": 1.86, "slope_cm-1_per_GPa": 1.7, "kinetic_energy_and_motion": "Co 98%"}, {"frequency_cm-1": 239, "symmetry": "Eu", "allowed_in": "neither Raman nor infrared", "gruneisen_parameter": 2.04, "slope_cm-1_per_GPa": 1.9, "kinetic_energy_and_motion": "Co 79%, Ta 21%"}, {"frequency_cm-1": 536, "symmetry": "T2u", "allowed_in": "neither Raman nor infrared", "gruneisen_parameter": 1.95, "slope_cm-1_per_GPa": 4.0, "kinetic_energy_and_motion": "N 96%; stretches Ta–N"}, {"frequency_cm-1": 544, "symmetry": "T1u", "allowed_in": "infrared", "gruneisen_parameter": 1.94, "slope_cm-1_per_GPa": 4.0, "kinetic_energy_and_motion": "N 95%; stretches Ta–N"}, {"frequency_cm-1": 580, "symmetry": "T1u", "allowed_in": "infrared", "gruneisen_parameter": 1.76, "slope_cm-1_per_GPa": 3.9, "kinetic_energy_and_motion": "N 99%; stretches Ta–N"}, {"frequency_cm-1": 589, "symmetry": "Eu", "allowed_in": "neither Raman nor infrared", "gruneisen_parameter": 1.7, "slope_cm-1_per_GPa": 3.8, "kinetic_energy_and_motion": "N 99%; stretches Ta–N"}, {"frequency_cm-1": 599, "symmetry": "A2u", "allowed_in": "neither Raman nor infrared", "gruneisen_parameter": 1.64, "slope_cm-1_per_GPa": 3.8, "kinetic_energy_and_motion": "N 100%; stretches Ta–N"}], "bulk_modulus_GPa": 261}, "ground_state": {"method": "r²SCAN", "program": "dft", "energy_above_hull_meV_per_atom": 0, "magnetic_order": "ferromagnetic"}, "notes_on_the_results": {"notes": ["If it's really a metal, free electrons largely hide the infrared lines.", "A separate calculation of its harmonic spectrum, by frozen waves, found no imaginary mode at its own wavevectors."]}, "run_times": {"this_property": ["r²SCAN relaxation in a fixed cell, 3 runs (28 atoms, 6×6×6 k-mesh, spin-polarised): from 37 s (2 steps) to 56 s (3 steps) on 16 vCPUs (AMD EPYC), summing to 2.4 min.", "r²SCAN finite-difference Γ-point phonons with their ground state, 3 runs (28 atoms, 6×6×6 k-mesh, spin-polarised): 26 to 33 min each on 16 vCPUs (AMD EPYC), summing to 92 min.", "Together these used 25 vCPU-hours."]}}